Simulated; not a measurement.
{"formula": "NaTbO2", "space_group": "I4_1/amd", "property": "electric field gradients and quadrupole couplings", "method": {"name": "r²SCAN", "program": "our DFT code", "known_error": "In our tests on 74 crystals, 83 quadrupole couplings of various elements lay typically 10% from the measured ones, and within 25% four times in five, though small ones can be far off."}, "notes": ["The gradients are for atoms at rest. Vzz is the tensor's principal value of largest size. A coupling is the size of eQVzz/h, for the isotope's tabulated quadrupole moment Q (Stone, IAEA, INDC(NDS)-0833, 2021).", "Any hyperfine field from the 4f moments of Tb is left out.", "The remaining notes are on the crystal's structure and ground state.", "Tb is calculated as trivalent, with its 4f electrons held in the core, so their moment and levels are left out. Its PAW file is pslibrary's, regenerated with an added f projector that was set by agreement with VASP.", "Tb's filled 4f level can really lie above the anions' bands, and narrow the gap greatly.", "The gap in r²SCAN is usually too narrow, unless a real 4f level lies inside it."], "caution": "Some of these results are doubtful; see the notes after them.", "values": {"sites": {"Na": {"Vzz_1e21_V_per_m2": 2.34, "asymmetry": 0.0, "Vzz_axis": "along c", "isotope": "23Na", "quadrupole_coupling_size_MHz": 5.89, "highest_NQR_line_MHz": 2.94}, "Tb": {"Vzz_1e21_V_per_m2": null}, "O": {"Vzz_1e21_V_per_m2": -0.61, "asymmetry": 0.96, "isotope": "17O", "quadrupole_coupling_size_MHz": 0.376, "highest_NQR_line_MHz": 0.1}}}, "structure": {"origin_choice": 2, "cell": {"a": 4.612, "c": 10.349}, "sites": [["Na", "4a", 0, 0.75, 0.125], ["Tb", "4b", 0, 0.25, 0.375], ["O", "8e", 0, 0.25, 0.1529]], "relaxed_in": "r²SCAN", "starting_structure": "a calculated one from the Materials Project"}, "ground_state": {"method": "r²SCAN", "program": "our DFT code", "energy_above_hull_meV_per_atom": 0, "magnetic_order_without_4f_moments": "none"}, "notes_on_the_results": {"notes": ["In 10²¹ V/m², Vzz comes out as −5.84 (asymmetry 0.00) at Tb. That isn't given as a value, since the 4f electrons are frozen as a round shell, which leaves out their own gradient.", "Where the asymmetry is near 1, Vzz's sign and axis say little.", "The remaining notes are on the crystal's structure and ground state.", "Only estimates put some other structures of this formula higher, so one may still be lower. They rest on stored DFT results in VASP's r²SCAN, shifted by a fit to the scale of our DFT code's r²SCAN. Only the shift depends on structures that a learned potential relaxed."]}, "run_times": {"this_property": ["Our DFT code, r²SCAN single point with electric field gradients (8 atoms, 400 k-points): 6 s on 4 vCPUs (AMD EPYC)."]}}